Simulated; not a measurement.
{"formula": "SiAs2", "space_group": "Pbam", "property": "point defect", "of": {"defect": "Se on As's site", "site": ["As", "4h", 0.0472, 0.8896, 0.5]}, "method": {"name": "HSE06 supercell at one k-point, with the atoms held where r²SCAN+rVV10 left them after a search in PBEsol, and corrected for its size", "program": "VASP 6.6.1, with our DFT code for the band gap and the permittivities, and pydefect 0.10.1 for the correction", "known_error": "Twenty donors' levels were 0.13 eV from measured ones on average, but the eight deeper than 0.1 eV were 0.3 off and the worst 1.2."}, "notes": ["Only the nearest neighbours are listed, so longer bonds may be left out.", "A shallow level's depth isn't the hybrid's own, since the model takes its mass and permittivity from the study in r²SCAN.", "The remaining notes are on the crystal's structure and ground state.", "The gap in r²SCAN+rVV10 is typically 20 to 30% too narrow, by our tests."], "caution": "Some of these results are doubtful; see the notes after them.", "structure": {"cell": {"a": 10.171, "b": 15.047, "c": 3.65}, "sites": [["Si", "4g", 0.0918, 0.1462, 0], ["Si", "4h", 0.1897, 0.7641, 0.5], ["As", "4g", 0.1671, 0.2942, 0], ["As", "4g", 0.2277, 0.5449, 0], ["As", "4h", 0.0472, 0.8896, 0.5], ["As", "4h", 0.0983, 0.6141, 0.5]], "relaxed_in": "r²SCAN+rVV10", "starting_structure": "a calculated one from the Materials Project"}, "values": {"host_band_gap_eV": 1.5, "stable_charges": [1, 0], "transition_levels": [{"charges": "+1/0", "above_valence_band_eV": 1.46, "below_conduction_band_eV": 0.04, "kind": "shallow donor"}]}, "ground_state": {"method": "r²SCAN+rVV10", "program": "our DFT code", "energy_above_hull_meV_per_atom": 0, "magnetic_order": "none"}, "notes_on_the_results": {"notes": ["Charges from +1 to −1 were calculated, in a supercell of 72 atoms whose images lie 10.2 Å apart. There, at one mean-value k-point, away from Γ, VASP relaxed eleven defect structures with PBEsol, and then, with r²SCAN+rVV10, the best at each charge that the defect held. A relaxation stops, often at its first step in the second functional, once it is predicted to gain under 4 meV more in the first or 8 meV in the second, and that gain is counted. One that runs out of steps may have up to 50 meV left. The size correction (after Kumagai and Oba) uses a static permittivity of 9.1 to 12.5 by axis. Of three sites it is on the one that is lowest at a charge of +1, by 0.05 and 0.24 eV in PBEsol. Its other charges were started only there, and on another site its levels may differ. Of the four sites that As has, only three were calculated.", "VASP then ran HSE06 on two of the defect's structures and on the perfect cell, with the atoms held. Those are the states that were stable in r²SCAN or might become so, and the hybrid hasn't tested any other charge. The valence-band top is the perfect cell's highest level, moved by r²SCAN's step from its k-point to the true top, and the gap of 1.5 eV is HSE06's by our DFT code.", "As the Fermi level rises through the gap, the defect's charge goes from +1 to 0. (+1/0) is shallow: no deeper state of its electron was found, and a hydrogen-like model with a calculated band mass of 0.3 free-electron masses binds it by roughly 0.035 eV. No negative state was found to be stable in the gap (though the crossing (+1/−1) lies only 0.01 eV inside the conduction band).", "Counting from the valence-band top, the study from r²SCAN+rVV10's energies, in the same gap, has (+1/−1) at 1.43 eV.", "At a charge of +1, it has 3 Si at 2.41 Å, where As had 3 Si at 2.37 Å.", "At a charge of −1 the extra electrons spread widely from each of the search's usual starting structures that settled in PBEsol, whose conduction band lies too low. So four distorted starting structures were relaxed again at a k-point where that band lies 0.25 eV higher. The lowest structure that kept those electrons localised was relaxed in r²SCAN+rVV10 at the usual k-point, and kept them there too."]}, "run_times": {"this_property": ["Our DFT code, r²SCAN single point (24 atoms, 20 k-points): 8 s on 16 vCPUs (AMD EPYC).", "Our DFT code, r²SCAN single point (24 atoms, 72 k-points): 31 s on 4 vCPUs (Intel Xeon 6975P-C).", "Our DFT code, r²SCAN single point with band energies, 4 runs (24 atoms): from 23 s (20 k-points, bands at 15 k-points) to 31 s (20 k-points, bands at 7 k-points) on 4 vCPUs, summing to 1.9 min.", "Our DFT code, HSE06 single point with band energies (24 atoms, 32 k-points, bands at 2 k-points): 4.0 min on 32 vCPUs (AMD EPYC).", "Our DFT code, r²SCAN DFPT Γ-point phonons, permittivity and Born charges with their ground state (24 atoms, 40 k-points, further k-points of its own for the field's response): 4.3 min on 16 vCPUs (AMD EPYC).", "pydefect, finite-size charge corrections, 13 runs: 2 to 4 s each on 4 vCPUs, summing to 33 s.", "Its runs, timed or not, include those on the perfect crystal, and the semilocal search for the defect's structures."]}}